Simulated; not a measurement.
{"formula": "SiP2O7", "space_group": "P6_3/m", "property": "point defect", "of": {"defect": "Nb on Si's site"}, "method": {"name": "r²SCAN supercell at one k-point, searched from several starting structures in PBEsol, relaxed in VASP, given its energies by single points in our DFT code, corrected for its size, and set against HSE06's band edges", "program": "VASP 6.6.1 for the supercells' structures, with our DFT code for their energies, our DFT code for the band edges and the permittivity, and pydefect 0.10.1 for the correction", "known_error": "Twenty donors' levels were 0.15 eV from measured ones on average, but the seven deeper than 0.1 eV were 0.4 off and the worst 1.4; formation energies were 0.5 eV off for Schottky and Frenkel pairs, nearly all in halides, and a like calculation of neutral oxygen vacancies was 0.8 eV off. All those tests but the oxygen vacancies' had VASP's energies for the supercells, and not our DFT code's. The cells weren't relaxed again in our DFT code, which would usually change the energies only slightly. A capture's relaxation and emission peak are more sensitive to that."}, "notes": ["Charges from +1 to −3 were calculated, in a supercell of 80 atoms whose images lie 9.4 Å apart. There, at one mean-value k-point, away from Γ, VASP relaxed 24 defect structures with PBEsol, and then, with r²SCAN, the best at each charge that the defect held. A relaxation stops, often at its first step in the second functional, once it is predicted to gain under 4 meV more in the first or 8 meV in the second, and that gain is counted. One that runs out of steps may have up to 50 meV left. The size correction (after Kumagai and Oba) uses a static permittivity of 5.6 to 6.1 by axis.", "Where Nb has a partly filled d or f shell, its levels are less sure, since r²SCAN misplaces such a shell.", "Each charge's spin was chosen at a k-point that splits degenerate levels, and in PBEsol unless another came close there, so a higher one may be the true one. Only the nearest neighbours are listed, so longer bonds may be left out. HSE06 often makes so wide a gap too narrow, by a few tenths of an eV or, in the widest, by over 2 eV, so levels may lie further from one edge or both than is given, and one just inside the true gap may be missed. The edges' error also passes into the formation energies of charged states, and of those with a shallow or localised carrier.", "The remaining notes are on the crystal's structure and ground state.", "A real form can lie above another if it is made at high pressure or temperature. DFT can also misrank two forms, as r²SCAN puts rutile above anatase, and hcp Co above bcc.", "The gap in r²SCAN is typically 20 to 30% too narrow, by our tests."], "caution": "Some of these results are doubtful; see the notes after them.", "structure": {"cell": {"a": 4.718, "c": 12.032}, "sites": [["Si", "2b", 0, 0, 0], ["P", "4f", "1/3", "2/3", 0.12], ["O", "2c", "1/3", "2/3", 0.25], ["O", "12i", 0.0637, 0.3298, 0.086]], "relaxed_in": "r²SCAN", "starting_structure": "a measured one from the Crystallography Open Database"}, "values": {"host_band_gap_eV": 8.19, "stable_charges": [1, 0, -1], "further_charges_may_be_stable": true, "transition_levels": [{"charges": "+1/0", "above_valence_band_eV": 4.11, "below_conduction_band_eV": 4.08}, {"charges": "0/-1", "above_valence_band_eV": 5.71, "below_conduction_band_eV": 2.48}], "formation_energy_with_fermi_level_at_valence_band_top_eV": {"+1": -2.86, "0": 1.25, "-1": 6.96}, "formation_energy_with_fermi_level_in_mid_gap_eV": 1.23, "growth_for_these_energies": {"favours_the_defect": "most", "chemical_potentials_from_elements_at_0_K_eV": {"Nb": -4.26, "Si": -4.26}, "in_equilibrium_with": ["elemental P", "solid P₂O₅ from the Materials Project", "solid Nb₂(PO₄)₃ from the Materials Project"]}, "unpaired_electrons": {"+1": 0, "0": 1, "-1": 2}, "capture_of_a_carrier": {"charge_before": 0, "captures": "hole", "zero_phonon_line_eV": 4.11, "relaxation_energy_eV": null, "mean_phonon_energy_meV": null, "huang_rhys_factor": null, "classical_barrier_to_nonradiative_capture_eV": null, "emission_peak_if_radiative_eV": null, "emission_width_at_300_K_eV": null}}, "ground_state": {"method": "r²SCAN", "program": "our DFT code", "energy_above_hull_meV_per_atom": 6, "magnetic_order": "none"}, "notes_on_the_results": {"notes": ["Aligned by the mean electrostatic potential, HSE06's valence-band top lies 0.90 eV below r²SCAN's, and its conduction-band bottom 0.32 eV above r²SCAN's, whose gap is 6.96 eV with the supercell's settings. Unless it is said below, a deep level stays put while those edges move, so its depth changes by that edge's shift.", "The formation energies and levels are from single points in our DFT code with r²SCAN, at the same k-point, on the structures that VASP relaxed: the perfect cell's and the defect's at charges of +1, 0, −1, −2 and −3. The elements' energies are our DFT code's too, as the chemical potentials are. The structures, the spins, the orbitals that decide which states count and the relaxation that follows a capture are VASP's. So are r²SCAN's own gap and band edges above, and the energy by which the perfect crystal traps a carrier, which therefore compares only roughly with the energies here.", "At a charge of +1, it has 6 O at 1.97 Å, where Si had 6 O at 1.77 Å. At a charge of 0, with one unpaired electron and 94% of the atoms' spin on one Nb, it has 6 O at 2.03 to 2.06 Å, where Si had 6 O at 1.77 Å. At a charge of −1, with two unpaired electrons and 95% of the atoms' spin on one Nb, it has 6 O at 2.11 Å, where Si had 6 O at 1.77 Å. At a charge of −3, with two unpaired electrons and 96% of the atoms' spin on one Nb, it has 6 O at 2.16 Å, where Si had 6 O at 1.77 Å.", "At a charge of 0 the defect can capture a hole from the valence-band top, which frees 4.11 eV. The energy that the atoms then give to phonons is too sensitive to the small forces that were left on the initial structure, so it isn't given, and nor is what follows from it. Any error in HSE06's gap passes into these energies. Transitions within Nb's own d or f shells weren't calculated. The hole is taken from its band's edge, though by this method it first traps itself in this crystal, by 0.84 eV, which would lower the zero-phonon line by as much.", "At a charge of −3, but for the move of the conduction-band bottom to HSE06's, electrons are bound hardly more deeply than in the perfect crystal, if at all, and may lie on the host. So that charge isn't counted. Whether a charge more negative than −1 is stable isn't known, since that turns on an energy that this method can't give.", "O₂ is taken as no richer than at 1000 K and 1 bar, and all else is at 0 K. With the Fermi level less than 2.86 eV above the valence-band top, or near enough to the conduction-band bottom, its energy is below zero, so it would form until it had pushed the Fermi level back.", "At one or more charges, the potentials at the distant atoms, on which the correction for the supercell's size is aligned, disagree among themselves. So that correction is unusually uncertain there, and the values that it's likeliest to spoil aren't given.", "The remaining notes are on the crystal's structure and ground state.", "The crystal's relaxation began in space group P6_3 with 20 atoms in the primitive cell, and ended within 0.03 Å of the higher symmetry of space group P6_3/m.", "The crystal lies 6 meV per atom above another structure of this formula, a measured one (COD 8103663) in space group P2_1/c."]}, "run_times": {"this_property": ["Our DFT code, r²SCAN single point (20 atoms, 50 k-points): 8 s on 4 vCPUs (AMD EPYC).", "Our DFT code, HSE06 single point with band energies (20 atoms, 32 k-points, bands at 1 k-point): 27 s on 16 vCPUs (AMD EPYC).", "Our DFT code, r²SCAN single point with band energies (20 atoms, 108 k-points, bands at 4 k-points): 10 s on 4 vCPUs (AMD EPYC).", "Our DFT code, r²SCAN DFPT Γ-point phonons, permittivity and Born charges with their ground state (20 atoms, 50 k-points, further k-points of its own for the field's response): 24 s on 16 vCPUs (AMD EPYC).", "pydefect, finite-size charge corrections, 29 runs: 2 to 4 s each on 4 vCPUs, summing to 76 s.", "Our DFT code, r²SCAN single point, 6 runs (80 atoms, 1 k-point): from 10 s to 4.8 min (spin-polarised, charged cell) on 4 vCPUs (Intel Xeon), summing to 13 min.", "Its runs, timed or not, include those on the perfect crystal, and any on an element, but not those behind its hull of competing phases."]}}